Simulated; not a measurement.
{"formula": "C15H16ClN3O4", "space_group": "P-1", "property": "band gap", "method": {"name": "HSE06, without phonons or spin–orbit coupling, but for the values that name the coupling", "program": "dft", "known_error": ""}, "notes": ["Coordinates of k are in the reciprocal axes of the conventional cell."], "values": {"band_gap_eV": 3.58, "gap_type": "indirect, but nearly direct", "valence_top_at": "zone-boundary point k = (0.5, 0.5, 0)", "conduction_bottom_at": "Γ", "least_direct_gap_eV": 3.59, "least_direct_gap_at": "zone-boundary point k = (0.5, 0.5, 0)", "band_gap_with_spin_orbit_eV": 3.58}, "structure": {"cell": {"a": 8.505, "b": 8.566, "c": 11.506, "alpha": 70.51, "beta": 73.29, "gamma": 73.05}, "sites": [["C", "2i", -0.0065, 0.1123, 0.1118], ["C", "2i", 0.0625, 0.3257, 0.9031], ["C", "2i", 0.1105, 0.2149, 0.0132], ["C", "2i", 0.1682, 0.4256, 0.8136], ["C", "2i", 0.2703, 0.1039, 0.6542], ["C", "2i", 0.262, 0.9975, 0.586], ["C", "2i", 0.2784, 0.3095, 0.2556], ["C", "2i", 0.2698, 0.2046, 0.0315], ["C", "2i", 0.3256, 0.4131, 0.8335], ["C", "2i", 0.3548, 0.1629, 0.2216], ["C", "2i", 0.3801, 0.3021, 0.9413], ["C", "2i", 0.3924, 0.0589, 0.7217], ["C", "2i", 0.3778, 0.8474, 0.5853], ["C", "2i", 0.4462, 0.7169, 0.0416], ["C", "2i", 0.4974, 0.1938, 0.3468], ["H", "2i", 0.0268, 0.865, 0.7964], ["H", "2i", 0.0599, 0.6677, 0.1117], ["H", "2i", 0.0409, 0.9753, 0.1252], ["H", "2i", 0.1285, 0.855, 0.9136], ["H", "2i", 0.1308, 0.5095, 0.7272], ["H", "2i", 0.1673, 0.4012, 0.2321], ["H", "2i", 0.1641, 0.035, 0.5331], ["H", "2i", 0.1788, 0.2219, 0.6547], ["H", "2i", 0.257, -0.0009, 0.1896], ["H", "2i", 0.3362, 0.4212, 0.3751], ["H", "2i", 0.3649, 0.6689, 0.1316], ["H", "2i", 0.3765, 0.7628, 0.5338], ["H", "2i", 0.3908, 0.8505, 0.0024], ["H", "2i", 0.407, 0.1322, 0.7769], ["H", "2i", 0.411, 0.4861, 0.7619], ["H", "2i", 0.4456, 0.6484, 0.9766], ["O", "2i", 0.0159, 0.6849, 0.5244], ["O", "2i", 0.1218, 0.6621, 0.3146], ["O", "2i", 0.1869, 0.8686, 0.3775], ["O", "2i", 0.3063, 0.5769, 0.4547], ["N", "2i", 0.3233, 0.0909, 0.1417], ["N", "2i", 0.3671, 0.3272, 0.3307], ["N", "2i", 0.4925, 0.0902, 0.2796], ["Cl", "2i", 0.1555, 0.6988, 0.4182]], "relaxed_in": "r²SCAN+rVV10", "starting_structure": "a measured one from the Crystallography Open Database"}, "ground_state": {"method": "r²SCAN+rVV10", "program": "dft", "energy_above_hull_meV_per_atom": 416, "band_gap_eV": 2.8, "magnetic_order": "none"}, "notes_on_the_results": {"notes": ["Spin–orbit coupling doesn't change the gap in r²SCAN on this structure, and so is taken not to change HSE06's."]}, "run_times": {"this_property": ["HSE06 single point with band energies (78 atoms, 12 k-points, bands at 6 k-points): 74 s on 32 vCPUs (Intel Xeon).", "r²SCAN single point, 2 runs (78 atoms): 11 s (18 k-points) and 33 s (60 k-points) on 16 vCPUs (Intel Xeon).", "r²SCAN single point with band energies, 3 runs (78 atoms, 18 k-points): from 35 s (bands at 95 k-points) to 44 s (bands at 15 k-points) on 16 vCPUs, summing to 1.9 min.", "r²SCAN+SOC single point with band energies (78 atoms, 18 k-points, with a search for the band edges over many further k-points): 45 s on 16 vCPUs (Intel Xeon).", "Together these used 94 vCPU-minutes.", "Of these, the runs added for a study of the band edges with spin–orbit coupling (methods run: r²SCAN, r²SCAN+SOC) used 54 vCPU-minutes.", "A calculation may also rest on runs that weren't added for it."]}}